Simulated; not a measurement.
{"formula": "K3B6O10Br", "space_group": "R3m", "property": "relaxed structure and ground state", "method": {"name": "BLYP", "program": "dft", "in_general": "The crystal is relaxed with density functional theory in a plane-wave PAW code, using BLYP, a GGA functional, with spin. DFT starts from a learned potential's guess (PET-MAD or PET-OMat) where that lies near the starting structure, and from the starting structure too where the guess goes far. A few collinear magnetic orders are tried wherever a moment survives, and the relaxation keeps the starting symmetry unless such an order lowers it. All this is at 0 K, for perfectly ordered crystals, without zero-point energy, spin–orbit coupling, a Hubbard U or long-range dispersion forces."}, "structure": {"cell": {"a": 10.264, "c": 9.193}, "sites": [["K", "9b", 0.1542, 0.8458, 0], ["B", "9b", 0.1486, 0.8514, 0.5524], ["B", "9b", 0.2455, 0.7545, 0.3367], ["O", "3a", 0, 0, 0.6691], ["O", "9b", 0.2189, 0.7811, 0.4877], ["O", "18c", 0.1018, 0.4346, 0.2574], ["Br", "3a", 0, 0, 0.2079]], "relaxed_in": "BLYP", "starting_structure": "a measured one from the Crystallography Open Database", "before_relaxation": {"space_group": "R3m", "cell": {"a": 10.125, "c": 8.869}, "sites": [["K", "9b", 0.1531, 0.8469, 0], ["B", "9b", 0.1499, 0.8501, 0.5553], ["B", "9b", 0.2463, 0.7537, 0.3378], ["O", "3a", 0, 0, 0.6652], ["O", "9b", 0.2218, 0.7782, 0.4939], ["O", "18c", 0.1006, 0.4331, 0.2584], ["Br", "3a", 0, 0, 0.2214]]}}, "values": {"volume_Å3_per_atom": 13.98, "density_g_per_cm3": 2.51, "formation_energy_eV_per_atom": -2.457, "band_gap_eV": 5.11, "least_direct_gap_eV": 5.11, "magnetic_order": "none"}, "measured": ["Measured at an unlisted temperature: a = 10.125 Å and c = 8.869 Å (Xia et al., Journal of Applied Crystallography, 2016; COD 2300613). The relaxed volume is 6.5% larger. In the measured cell, the relaxed fractional coordinates put every atom within 0.10 Å of its measured place."], "notes_on_the_results": {"notes": ["Relaxed K₃B₆O₁₀Br: space group R3m, 20 atoms in the primitive cell, 13.98 Å³ per atom, 2.51 g/cm³", "Neighbours: K has 6 O (2 at 2.85, 2 at 2.87 and 2 at 2.96 Å) and 2 Br at 3.34 and 3.39 Å. B1 has 3 O (2 at 1.37 and 1 at 1.39 Å). B2 has 4 O (1 at 1.47, 2 at 1.48 and 1 at 1.56 Å). O1 has 3 B at 1.56 Å. O2 and O3 have 2 B at 1.37 to 1.48 Å (126 to 134° apart) and 2 K at 2.85 to 2.96 Å. Br has 6 K (3 at 3.34 and 3 at 3.39 Å). The shortest K–B distance is 3.23 Å.", "Formation energy: −2.457 eV per atom, from bcc K (space group Im-3m), α-rhombohedral B (space group R-3m), O₂ molecules and solid Br₂ (space group Cmce).", "Magnetism: no moments survive from a start with parallel spins.", "Band gap (BLYP): 5.11 eV, direct, at Γ."]}, "run_times": {"this_calculation": ["BLYP single point, 2 runs (20 atoms): 12 s (175 k-points) and 13 s (54 k-points, spin-polarised) on 4 vCPUs (AMD EPYC).", "BLYP relaxation (20 atoms, 54 k-points, 7 steps): 13 s on 4 vCPUs (AMD EPYC).", "BLYP single point with band energies, 2 runs (20 atoms, 54 k-points): 7 s (bands at 3 k-points) and 13 s (bands at 39 k-points) on 4 vCPUs (AMD EPYC).", "Together these used 3.9 vCPU-minutes."]}}